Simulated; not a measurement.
{"formula": "La2Ag2O2TeSe", "space_group": "P4mm", "property": "point defect", "of": {"defect": "La vacancy", "site": ["La", "1a", 0, 0, 0.3555]}, "method": {"name": "r²SCAN supercell at one k-point, searched from several starting structures in PBEsol, corrected for its size, and set against HSE06's band edges", "program": "VASP 6.6.1, with our DFT code for the band edges and the permittivity, and pydefect 0.10.1 for the correction"}, "notes": ["At a charge of −1 or above, the vacancy's holes can bond the anions around it in many ways. So further starting structures brought those anions together, or moved one towards the empty site. The most promising new structures, if any, were also relaxed in r²SCAN, and count where it finds them clearly lower. A still lower one isn't ruled out.", "The remaining notes are on the crystal's structure and ground state.", "r²SCAN puts Cu's and Ag's filled d levels too high, so such a compound's gap is typically 0.6 to 1.1 eV too narrow, and can close.", "With spin–orbit coupling a gap in r²SCAN is usually too narrow, so it needn't be nearer the real one than the gap without."], "caution": "Some of these results are doubtful; see the notes after them.", "structure": {"cell": {"a": 4.183, "c": 9.701}, "sites": [["Ag", "2c", 0.5, 0, 0], ["La", "1a", 0, 0, 0.3555], ["La", "1b", 0.5, 0.5, 0.5995], ["O", "2c", 0.5, 0, 0.4788], ["Te", "1a", 0, 0, 0.7943], ["Se", "1b", 0.5, 0.5, 0.1888]], "relaxed_in": "r²SCAN", "starting_structure": "a calculated one from the Open Quantum Materials Database"}, "values": {"host_band_gap_eV": 2.05, "stable_charges": [0, -1, -2, -3], "transition_levels": [{"charges": "0/-1", "above_valence_band_eV": 0.03, "below_conduction_band_eV": 2.02, "kind": "shallow acceptor"}, {"charges": "-1/-2", "above_valence_band_eV": 0.1, "below_conduction_band_eV": 1.95, "kind": "shallow acceptor"}, {"charges": "-2/-3", "above_valence_band_eV": 0.22, "below_conduction_band_eV": 1.83, "kind": "shallow acceptor"}], "formation_energy_with_fermi_level_at_valence_band_top_eV": {"+1": 4.2, "0": 3.56, "-1": 3.58, "-2": 3.68, "-3": 3.9}, "formation_energy_with_fermi_level_in_mid_gap_eV": 0.83, "growth_for_these_energies": {"favours_the_defect": "most", "chemical_potentials_from_elements_at_0_K_eV": {"La": -6.23}, "in_equilibrium_with": ["elemental Te", "solid LaAgOTe from OQMD", "solid Ag₂Te from our own calculations", "solid La₆TeO₁₂ (structure by analogy)"]}, "opposite_growth": {"chemical_potentials_from_elements_at_0_K_eV": {"La": -4.7}, "in_equilibrium_with": ["elemental Ag", "solid LaAgOSe from OQMD", "solid La₂O₂Se from the Materials Project", "solid La₂OSe₂ from the Materials Project"], "adds_to_formation_energy_eV": 1.53}}, "ground_state": {"method": "r²SCAN", "program": "our DFT code", "energy_above_hull_meV_per_atom": 3, "magnetic_order": "none"}, "notes_on_the_results": {"notes": ["Charges from +1 to −3 were calculated, in a supercell of 64 atoms whose images lie 11.8 Å apart. There, at one mean-value k-point, away from Γ, VASP relaxed 26 defect structures with PBEsol, and then, with r²SCAN, the best at each charge that the defect held. A relaxation stops, often at its first step in the second functional, once it is predicted to gain under 4 meV more in the first or 8 meV in the second, and that gain is counted. One that runs out of steps may have up to 50 meV left. The size correction (after Kumagai and Oba) uses a static permittivity of 17 to 23 by axis. Of two sites it is on the one that is lowest at a charge of −3, by 0.15 eV in PBEsol. Its other charges were started only there, and on another site its levels may differ.", "Aligned by the mean electrostatic potential, HSE06's valence-band top lies 0.32 eV below r²SCAN's, and its conduction-band bottom 0.10 eV above r²SCAN's, whose gap is 1.62 eV with the supercell's settings. These values leave out spin–orbit coupling, which narrows the ground state's gap by 0.19 eV. Unless it is said below, a deep level stays put while those edges move, so its depth changes by that edge's shift.", "The level (0/−1) is shallow: no deeper state of its hole was found by a search that began in PBEsol, and a hydrogen-like model with a calculated band mass of 0.77 free-electron masses binds it by roughly 0.025 eV. The level (−1/−2) is shallow: no deeper state of its hole was found by a search that began in PBEsol, and a hydrogen-like model with a calculated band mass of 0.77 free-electron masses binds it by roughly 0.099 eV. The level (−2/−3) is shallow: no deeper state of its hole was found by a search that began in PBEsol, and a hydrogen-like model with a calculated band mass of 0.77 free-electron masses binds it by roughly 0.22 eV. No positive state was found to be stable in the gap (though the crossing (+1/−3) lies only 0.07 eV inside the valence band).", "At a charge of −3, its 4 nearest O (at first 2.41 Å away) move about 0.3 Å outwards.", "At a charge of +1 it or the atoms near it can rearrange, but the best such structure that was found misses being stable by 0.64 eV where it comes nearest: one Se atom nearby moves 2.5 Å towards the site, and then has 2 O at 1.82 Å.", "These energies put the crystal 3 meV per atom above its competing phases of other formulas, which is within the functional's error, so it is taken as level with them, which narrows the chemical potentials' range or fixes them.", "O₂ is taken as no richer than at 1000 K and 1 bar, and all else is at 0 K. With the Fermi level less than 0.75 eV below the conduction-band bottom its energy is below zero, so it would form until it had pushed the Fermi level back.", "The size correction reaches 1.7 eV, so the energy at a charge of −3 is less sure. Only the nearest neighbours are listed, so longer bonds may be left out."], "on_the_method": {"known_error": "This sort of defect wasn't checked systematically, but donors' levels deeper than 0.1 eV were 0.4 eV from measured ones on average, and anion vacancies' 0.6 eV; formation energies were 0.5 eV off for Schottky and Frenkel pairs, nearly all in halides, and a like calculation of neutral oxygen vacancies was 0.8 eV off."}}, "run_times": {"this_property": ["Our DFT code, r²SCAN single point (8 atoms, 64 k-points): 11 s on 4 vCPUs (AMD EPYC).", "Our DFT code, HSE06 single point with band energies (8 atoms, 64 k-points, bands at 1 k-point): 46 s on 16 vCPUs (AMD EPYC).", "Our DFT code, r²SCAN single point with band energies (8 atoms, 147 k-points, bands at 4 k-points): 12 s on 4 vCPUs (AMD EPYC).", "Our DFT code, r²SCAN DFPT Γ-point phonons, permittivity and Born charges with their ground state (8 atoms, 100 k-points, further k-points of its own for the field's response): 39 s on 16 vCPUs (AMD EPYC).", "pydefect, finite-size charge corrections, 28 runs: 2 s each on 4 vCPUs, summing to 56 s.", "Its runs, timed or not, include those on the perfect crystal, and any on an element, but not those behind its hull of competing phases."]}}